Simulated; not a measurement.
{"formula": "Mg2ZrRh", "space_group": "I4/mmm", "property": "optical response and colour of a metal", "method": {"name": "r²SCAN", "program": "dft", "known_error": "In our tests on 21 metals, its reflectance near 633 nm missed the measured one by 4 percentage points in the median, but by 19 to 28 in copper, TiN and AuAl₂, and in an earlier test by 38 in VN."}, "notes": ["The spectrum is that of independent particles, without local fields or spin–orbit coupling. The free electrons' damping isn't calculated, but taken as 0.1 eV. The transitions between bands are smeared by 0.1 eV, and their lifetimes, which would smooth peaks and dips, are left out.", "A reflectance is a flat surface's at normal incidence, and the colour is that of its mirror reflection in daylight. They and ε are means over polarisations. The film is free-standing and has that mean ε, and the sunlight is AM1.5G. The sphere is far smaller than the wavelength, and a value for a range is a mean over photon energy.", "The lowest plasmon is taken as the first energy at which ε₁ rises through zero with an ε₂ under 2, or under 5 if that zero is sharp. The strongest peak of energy loss can lie far higher. Over 8 eV ε₁ often grazes zero, so the plasmon can be many eV wide, and another zero could have counted. Its energy hasn't been tested against measurement."], "structure": {"cell": {"a": 4.331, "c": 16.602}, "sites": [["Mg", "4c", 0, 0.5, 0], ["Mg", "4e", 0, 0, 0.1443], ["Zr", "4e", 0, 0, 0.3508], ["Rh", "4d", 0, 0.5, 0.25]], "relaxed_in": "r²SCAN", "starting_structure": "a calculated one from the Alexandria database"}, "values": {"unscreened_plasma_energy_of_free_electrons_eV": 3.71, "polarisation_of_plasmon_and_onset": "none, as they are those of the mean ε", "lowest_plasmon_eV": 12.9, "interband_onset_eV": null, "reflectance_percent": {"450 nm": 51, "550 nm": 53, "633 nm": 54, "650 nm": 55}, "permittivity_at_633_nm": {"ε1": -3.1, "ε2": 17}, "interband_ε2": {"0.5 eV": 79, "0.75 eV": 54, "1 eV": 43, "1.25 eV": 29, "1.5 eV": 26, "2 eV": 16, "3 eV": 13, "5 eV": 7.7}, "plasmonic_quality_−ε1/ε2_at_633_nm": 0.18, "colour_CIELAB": {"L*": 78, "a*": 1, "b*": 2, "C*": 3}, "sunlight_absorbed_by_an_opaque_piece_percent": 40, "daylight_through_a_10_nm_film_percent": 28, "width_of_hyperbolic_range_eV": 0.0, "absorption_of_a_small_sphere_in_water_um2_per_um3": {"400 to 700 nm": 17, "700 to 1350 nm": 5.2}, "mean_interband_ε2_from_800_to_2500_nm": 44}, "ground_state": {"method": "r²SCAN", "program": "dft", "energy_above_hull_meV_per_atom": 59, "magnetic_order": "none"}, "notes_on_the_results": {"notes": ["The free electrons' plasma energy is 3.71 eV (3.7 across c and 3.8 along c). With the transitions between bands, the lowest plasmon lies at 12.90 eV, where the mean ε₁ rises through zero and ε₂, with the free electrons' part, is 0.63.", "Up to 8 eV, the mean ε₂ of the transitions between bands has a local peak of 79 at 0.5 eV. It is already over 1 at 0.3 eV, the lowest energy that is looked at, so no onset is given. A clear window, in which it stays under 1 just above the plasmon, is looked for only where the plasmon lies under 5 eV.", "At 633 nm, by axis, ε is −5.0 + 18i across c and 0.79 + 13i along c. Depending on the polarisation, it reflects 58% across c and 46% along c, a contrast of 13 points by the unrounded values.", "The absorption of a small sphere of it in water has no strong, clear peak between 0.5 and 5 eV, but rises to 68 μm² per μm³ by 5 eV. The sphere's plasmon needs ε₁ near −3.5 and a small ε₂.", "From 1.93 eV to 2.56 eV, ε₁ is negative for one polarisation and positive for another. But to count as hyperbolic it has to be larger in size than ε₂ in both, and no such range is 0.05 eV wide. Within that stretch it comes nearest at 2.16 eV, where ε is −5.9 + 16i across c and 3.6 + 15i along c."]}, "run_times": {"this_property": ["r²SCAN single point with independent-particle optics (8 atoms, 400 k-points, 200-point k-mesh for the optics, 116 bands, k·p interpolation between the k-points): 63 s on 4 vCPUs (Intel Xeon)."]}}